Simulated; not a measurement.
{"formula": "CdIn4As4Se", "space_group": "R3m", "property": "point defect", "of": {"defect": "Cd vacancy"}, "method": {"name": "r²SCAN+rVV10 supercell at one k-point, searched from several starting structures in PBEsol, corrected for its size, and set against HSE06's band edges", "program": "VASP 6.6.1, with our DFT code for the band edges and the permittivity, and pydefect 0.10.1 for the correction"}, "notes": ["At a charge of 0 or above, the vacancy's holes can bond the anions around it in many ways. So further starting structures brought those anions together, or moved one towards the empty site. The most promising new structures, if any, were also relaxed in r²SCAN+rVV10, and count where it finds them clearly lower. A still lower one isn't ruled out."], "caution": "Some of these results are doubtful; see the notes after them.", "structure": {"cell": {"a": 4.299, "c": 52.852}, "sites": [["Cd", "3a", 0, 0, 0], ["In", "3a", 0, 0, 0.1983], ["In", "3a", 0, 0, 0.3986], ["In", "3a", 0, 0, 0.5978], ["In", "3a", 0, 0, 0.7984], ["As", "3a", 0, 0, 0.049], ["As", "3a", 0, 0, 0.2484], ["As", "3a", 0, 0, 0.4488], ["As", "3a", 0, 0, 0.8486], ["Se", "3a", 0, 0, 0.6474]], "relaxed_in": "r²SCAN+rVV10", "starting_structure": "a calculated one, made by putting other elements into a structure from the Materials Project or the Crystallography Open Database and relaxing it with the learned potential PET-OMat"}, "values": {"host_band_gap_eV": 0.43, "stable_charges": [0, -1, -2], "further_charges_may_be_stable": true, "transition_levels": [{"charges": "0/-1", "above_valence_band_eV": null, "below_conduction_band_eV": null}, {"charges": "-1/-2", "above_valence_band_eV": 0.12, "below_conduction_band_eV": 0.32}], "formation_energy_with_fermi_level_at_valence_band_top_eV": {"0": null, "-1": 2.17, "-2": 2.28}, "formation_energy_with_fermi_level_in_mid_gap_eV": 1.85, "growth_for_these_energies": {"favours_the_defect": "most", "chemical_potentials_from_elements_at_0_K_eV": {"Cd": -0.75}, "in_equilibrium_with": ["the phases into which the crystal would decompose, in its place", "elemental As", "solid InAs from the Materials Project", "solid CdSe from the Materials Project", "solid CdIn₂Se₄ from the Materials Project"]}, "opposite_growth": {"chemical_potentials_from_elements_at_0_K_eV": {"Cd": 0.0}, "in_equilibrium_with": ["the phases into which the crystal would decompose, in its place", "elemental Cd"], "adds_to_formation_energy_eV": 0.75}, "unpaired_electrons": {"-1": 1, "-2": 0}}, "ground_state": {"method": "r²SCAN+rVV10", "program": "our DFT code", "energy_above_hull_meV_per_atom": 8, "magnetic_order": "none"}, "notes_on_the_results": {"notes": ["Charges from +2 to −2 were calculated, in a supercell of 70 atoms whose images lie 11.4 Å apart. There, at one mean-value k-point, away from Γ, VASP relaxed 21 defect structures with PBEsol, and then, with r²SCAN+rVV10, the best at each charge that the defect held. A relaxation stops, often at its first step in the second functional, once it is predicted to gain under 4 meV more in the first or 8 meV in the second, and that gain is counted. One that runs out of steps may have up to 50 meV left. The size correction (after Kumagai and Oba) uses a static permittivity of 12.9 to 13.0 by axis, from our DFT code's perturbation theory with r²SCAN. That functional gives this crystal a direct gap of only 0.16 eV, so the permittivity is a rough one, from a coarse k-mesh that avoids the points of high symmetry.", "Aligned by the mean electrostatic potential, HSE06's valence-band top lies 0.14 eV below r²SCAN+rVV10's, and its conduction-band bottom 0.16 eV above r²SCAN+rVV10's, whose gap is 0.13 eV with the supercell's settings. Unless it is said below, a deep level stays put while those edges move, so its depth changes by that edge's shift.", "The level (0/−1) isn't given: a further hole may well be held like the one before it, but this method can't show how deeply. It isn't known whether the defect can turn positive. At a charge of −1 the hole has a wide orbital made of the band's own states, so that hole's energy is counted from the valence-band top, and moves with it from r²SCAN to HSE06. It isn't clear whether one of its orbitals shifts with a band edge from r²SCAN to HSE06, which leaves its deepest level unsettled.", "At a charge of −2, its nearest As (at first 2.59 Å away) moves about 0.4 Å inwards, and its 3 nearest Se (at first 2.68 Å away) move about 0.25 Å inwards. At a charge of −1, with one unpaired electron and 61% of the atoms' spin on seven As, its nearest As (at first 2.59 Å away) moves about 0.4 Å inwards, and its 3 nearest Se (at first 2.68 Å away) move about 0.25 Å inwards.", "These energies put the crystal 8 meV per atom above its competing phases of other formulas, which is within the functional's error, so it is taken as level with them, which narrows the chemical potentials' range or fixes them.", "These further numbers aren't settled. By r²SCAN+rVV10's own states, at +2, +1, 0, −1 and −2, (0/−1) lies 0.12 eV inside the valence band. A carrier in a wide orbital is counted from its band edge there, and moves with it from r²SCAN to HSE06. The energy of so spread a hole depends on the cell. At its one k-point, the perfect crystal's highest filled level lies 0.19 eV below the valence-band top.", "These numbers aren't settled, and are only for information. With the Fermi level at the valence-band top, the formation energy came out at 2.12 eV or less at a charge of 0. A bound isn't a run's energy, but that of the next charge with a weakly bound carrier added.", "With the Fermi level at the valence-band top, the formation energy is 3.09 eV at a charge of +2 and 3.32 eV at +1. By these runs those charges are never stable, and in a larger cell the defect may not keep them.", "The remaining notes are on the crystal's structure and ground state.", "In r²SCAN+rVV10, a gap as narrow as this crystal's is often half the real one, or less."], "on_the_method": {"known_error": "This sort of defect wasn't checked systematically, but donors' levels deeper than 0.1 eV were 0.4 eV from measured ones on average, and anion vacancies' 0.6 eV; formation energies were 0.5 eV off for Schottky and Frenkel pairs, nearly all in halides, and a like calculation of neutral oxygen vacancies was 0.8 eV off."}}, "run_times": {"this_property": ["Our DFT code, r²SCAN single point, 2 runs (10 atoms): 9 s (49 k-points) and 22 s (169 k-points) on 4 vCPUs (AMD EPYC).", "Our DFT code, r²SCAN single point with band energies, 3 runs (10 atoms, 100 k-points): from 14 s (bands at 8 k-points) to 24 s (bands at 55 k-points) on 4 vCPUs (AMD EPYC), summing to 55 s.", "Our DFT code, HSE06 single point (10 atoms, 64 k-points): 96 s on 16 vCPUs (Intel Xeon).", "Our DFT code, HSE06 single point with band energies (10 atoms, 64 k-points, bands at 3 k-points): 1.9 min on 16 vCPUs (Intel Xeon 6975P-C).", "Our DFT code, r²SCAN single point with band energies (10 atoms, 100 k-points, bands at 4 k-points): 31 s on 4 vCPUs (Intel Xeon Platinum 8124M).", "Our DFT code, r²SCAN DFPT permittivity and Born charges with their ground state (10 atoms, 25 k-points): 6.9 min on 4 vCPUs (AMD EPYC).", "Our DFT code, r²SCAN DFPT Γ-point phonons with their ground state (10 atoms, 25 k-points): 43 min on 4 vCPUs (Intel Xeon Platinum 8488C).", "pydefect, finite-size charge corrections, 19 runs: 2 to 4 s each on 4 vCPUs, summing to 52 s.", "Its runs, timed or not, include those on the perfect crystal, and any on an element, but not those behind its hull of competing phases."]}}